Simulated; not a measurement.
{"formula": "TiPdPtAu", "space_group": "I-4m2", "property": "relaxed structure and formation energy", "method": {"name": "r²SCAN", "program": "dft", "known_error": "On alloys and other crystals with few anions or none in our tests, it missed measured formation enthalpies by 0.05 eV per atom and volumes by 1.5% on average. Its competing phases and elements may have used any of our builds. Put on one zero, their energies agreed within 0.13 meV per atom in nine of ten, but about one magnetic run in fifty ended in another state."}, "notes": ["A learned potential took the relaxation's first steps, and DFT finished it. No distortion of lower symmetry was looked for, except any that an order of spins or orbitals brings, so the crystal may be unstable against one.", "The values with spin–orbit coupling rest on a further run, with no atom moved. All the others leave it out.", "The hull is built from a list of measured and predicted phases of these elements, in the same method. Most of those were relaxed by a learned potential and then loosely by DFT, which in a few left the potential's cell as it was.", "In our tests the cohesive energies of 22 transition metals missed by 0.4 eV per atom on average, and a compound carries its elements' errors in proportion.", "The states at the Fermi level are averaged over about 0.1 eV.", "The formation energy is relative to ω-Ti (lower in r²SCAN than its usual form), fcc Pd (ferromagnetic in r²SCAN, unlike the real metal; the moments lower that metal by about 10 meV per Pd atom), fcc Pt and fcc Au.", "Our list of phases has no other structure of this formula, so none was compared."], "structure": {"cell": {"a": 3.976, "c": 7.84}, "sites": [["Ti", "2a", 0, 0, 0], ["Pd", "2c", 0, 0.5, 0.25], ["Pt", "2d", 0, 0.5, 0.75], ["Au", "2b", 0, 0, 0.5]], "relaxed_in": "r²SCAN", "before_relaxation": {"source": "a calculated one from the Alexandria database", "space_group": "I-4m2", "cell": {"a": 4.004, "c": 7.912}, "sites": [["Ti", "2a", 0, 0, 0], ["Pd", "2c", 0, 0.5, 0.25], ["Pt", "2d", 0, 0.5, 0.75], ["Au", "2b", 0, 0, 0.5]]}}, "values": {"formation_energy_eV_per_atom": -0.677, "energy_above_hull_meV_per_atom": 6, "cohesive_energy_eV_per_atom": 5.15, "band_gap_eV": 0.0, "states_at_fermi_level_per_eV_per_atom": 0.36, "unenhanced_sommerfeld_coefficient_mJ_per_K2_per_mol_of_atoms": 0.86, "density_g_per_cm3": 14.64, "volume_Å3_per_atom": 15.49, "magnetic_order": "none", "formation_energy_with_spin_orbit_eV_per_atom": -0.681, "band_gap_with_spin_orbit_eV": 0.0, "states_at_fermi_level_with_spin_orbit_per_eV_per_atom": 0.37, "dimensions_of_bonding": 3, "is_polar": false, "nearest_neighbours_Å": {"Pd–Au": 2.79, "Ti–Pd": 2.79, "Ti–Pt": 2.79}, "neighbours": {"Ti": "4 Pd at 2.79 Å, 4 Pt at 2.79 Å and 4 Au at 2.81 Å [cuboctahedron]", "Pd": "4 Ti at 2.79 Å, 4 Au at 2.79 Å and 4 Pt at 2.81 Å [cuboctahedron]", "Pt": "4 Ti at 2.79 Å, 4 Au at 2.79 Å and 4 Pd at 2.81 Å [cuboctahedron]", "Au": "4 Pd at 2.79 Å, 4 Pt at 2.79 Å and 4 Ti at 2.81 Å [cuboctahedron]"}, "shortest_distances_of_other_pairs_Å": {"Ti–Ti": 3.98, "Pd–Pd": 3.98, "Pt–Pt": 3.98, "Au–Au": 3.98}, "lowest_mixture_of_other_formulas": [{"formula": "TiPtAu", "space_group": "P4/nmm", "share_of_atoms": 0.375, "formation_energy_eV_per_atom": -0.781, "structure_is_by_analogy": true}, {"formula": "Ti2Pd3Pt3", "space_group": "P6_3/mmc", "share_of_atoms": 0.333, "formation_energy_eV_per_atom": -0.826, "structure_is_from": "our own calculations"}, {"formula": "TiPd3Au4", "space_group": "Immm", "share_of_atoms": 0.167, "formation_energy_eV_per_atom": -0.348, "structure_is_by_analogy": true}, {"formula": "TiPd3Au2", "space_group": "Cmmm", "share_of_atoms": 0.125, "formation_energy_eV_per_atom": -0.456, "structure_is_from": "Alexandria"}], "energy_above_that_mixture_meV_per_atom": 6}, "notes_on_the_results": {"notes": ["No lower state came from starting with parallel or opposed spins."]}, "run_times": {"relaxation_and_ground_state": ["The learned potential PET-MAD, first guess at the structure, which DFT may not use (4 atoms): 12 s on 4 vCPUs (Intel Xeon).", "r²SCAN single point, 8 runs: from 7 s (4 atoms, 600 k-points, light settings) to 70 s (8 atoms, 300 k-points, spin-polarised, light settings) on 4 vCPUs (Intel Xeon), summing to 3.8 min.", "r²SCAN relaxation (4 atoms, 600 k-points, 4 steps): 15 s on 4 vCPUs (Intel Xeon).", "r²SCAN relaxation (4 atoms, 3,456 k-points, 5 steps): 20 s on 16 vCPUs (Intel Xeon).", "r²SCAN single point with band energies (4 atoms, 800 k-points, bands at 301 k-points): 28 s on 4 vCPUs (Intel Xeon).", "r²SCAN single point with density of states (4 atoms, 15×15×15 k-mesh): 30 s on 4 vCPUs (Intel Xeon).", "r²SCAN+SOC single point with density of states (4 atoms, 15×15×15 k-mesh): 26 s on 16 vCPUs (Intel Xeon).", "Together these used 33 vCPU-minutes."]}}